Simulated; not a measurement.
{"formula": "Li6NICl2", "space_group": "C2/m", "property": "band gap", "method": {"name": "HSE06, without phonons or spin–orbit coupling, but for the values that name the coupling", "program": "dft", "known_error": "In our tests on 150 semiconductors to which it gave 1 to 4 eV, HSE06 missed the measured gap by 0.3 eV on average, and was up to about 1 eV too narrow in ionic ones."}, "notes": ["The change that spin–orbit coupling makes to the gap is from HSE06 made self-consistent with it.", "Coordinates of k are in the reciprocal axes of the conventional cell."], "structure": {"cell": {"a": 8.35, "b": 8.249, "c": 6.616, "beta": 125.64}, "sites": [["Li", "4i", 0.0996, 0, 0.8013], ["Li", "8j", 0.1744, 0.1686, 0.2178], ["N", "2a", 0, 0, 0], ["I", "2b", 0, 0.5, 0], ["Cl", "4h", 0, 0.222, 0.5]], "relaxed_in": "r²SCAN", "starting_structure": "a calculated one, made by putting other elements into a structure from the Materials Project or the Crystallography Open Database and relaxing it with the learned potential PET-OMat"}, "values": {"band_gap_eV": 3.65, "gap_type": "indirect", "valence_top_at": "zone-boundary point k = (1, 0, −0.5)", "conduction_bottom_at": "Γ", "least_direct_gap_eV": 3.73, "least_direct_gap_at": "Γ", "band_gap_with_spin_orbit_eV": 3.63, "least_direct_gap_with_spin_orbit_eV": 3.72}, "ground_state": {"method": "r²SCAN", "program": "dft", "energy_above_hull_meV_per_atom": 25, "band_gap_eV": 3.08, "band_gap_with_spin_orbit_eV": 3.06, "magnetic_order": "none"}, "run_times": {"this_property": ["HSE06 single point with band energies, 2 runs (10 atoms): 4 s (3×3×3 k-mesh, bands at 1 k-point) and 15 s (32 k-points, bands at 3 k-points) on 16 vCPUs.", "HSE06+SOC single point with band energies (10 atoms, 3×3×3 k-mesh, bands at 1 k-point): 24 s on 16 vCPUs (Intel Xeon).", "Together these used 11 vCPU-minutes."]}}